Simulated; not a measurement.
{"formula": "V4CNS2", "space_group": "P-3m1", "property": "electric field gradients and quadrupole couplings", "method": {"name": "r²SCAN", "program": "dft", "known_error": "In our tests on 74 crystals, none a known magnet or with a U, 83 quadrupole couplings lay typically 10% from the measured ones, but small ones can be far off, and in four salts with nearly degenerate d orbitals Fe's Mössbauer splittings were mostly 1.6 to 3 times too large."}, "notes": ["The gradients are for atoms at rest. Vzz is the tensor's principal value of largest size. A coupling is the size of eQVzz/h, for the isotope's tabulated quadrupole moment Q (Stone, IAEA, INDC(NDS)-0833, 2021). A site's number counts its element's sites in the structure's order.", "The gradients are those of the magnetic state, whose order, uneven filling of the orbitals or slight distortion can give a site a gradient or an asymmetry that the structure's symmetry forbids. Where it makes a site's atoms differ, the largest is given. An NQR line leaves out the hyperfine field of that order, which would split it.", "The remaining notes are on the crystal's structure and ground state.", "r²SCAN can give a metal moments that are too large, or that the real one lacks, and can choose the wrong order."], "caution": "Some of these results are doubtful; see the notes after them.", "values": {"sites": {"V1": {"Vzz_1e21_V_per_m2": 1.73, "asymmetry": 0.0, "Vzz_axis": "along c", "isotope": "51V", "quadrupole_coupling_size_MHz": 2.18, "highest_NQR_line_MHz": 0.467}, "V2": {"Vzz_1e21_V_per_m2": 0.83, "asymmetry": 0.0, "Vzz_axis": "along c", "isotope": "51V", "quadrupole_coupling_size_MHz": 1.05, "highest_NQR_line_MHz": 0.225}, "C": {"Vzz_1e21_V_per_m2": 0.55, "asymmetry": 0.0}, "N": {"Vzz_1e21_V_per_m2": -0.04}, "S": {"Vzz_1e21_V_per_m2": 2.87, "asymmetry": 0.0, "isotope": "33S", "quadrupole_coupling_size_MHz": 4.81, "highest_NQR_line_MHz": 2.41}}}, "structure": {"cell": {"a": 3.154, "c": 10.682}, "sites": [["V", "2d", "1/3", "2/3", 0.0911], ["V", "2d", "1/3", "2/3", 0.408], ["C", "1a", 0, 0, 0], ["N", "1b", 0, 0, 0.5], ["S", "2d", "1/3", "2/3", 0.753]], "relaxed_in": "r²SCAN", "starting_structure": "a calculated one from the Open Quantum Materials Database"}, "ground_state": {"method": "r²SCAN", "program": "dft", "energy_above_hull_meV_per_atom": 158, "magnetic_order": "antiferromagnetic"}, "notes_on_the_results": {"notes": ["By Löwdin's projections, V1's d orbitals hold 3.86 electrons, and dxy + dx²−y² − (dxz + dyz)/2 − dz² is +0.12, with z along the axis of Vzz; V2's d orbitals hold 3.83 electrons, and dxy + dx²−y² − (dxz + dyz)/2 − dz² is 0.00, with z along the axis of Vzz. These counts move charge from anions to cations, so they compare only between sites with like neighbours, and to about 0.03 electron. A positive imbalance makes Vzz more positive, but uneven p orbitals, which aren't counted, often outweigh it.", "At C, N and S, a coarser mesh of k-points may change the gradient by up to a quarter, or by 0.04 × 10²¹ V/m² where it is small.", "At N the asymmetry comes out as 0.00, and 14N's coupling and highest NQR line as 0.019 and 0.015 MHz. Only Vzz is given as a value, and it shows only that the gradient is near zero, since in a metal so small a one may be mostly the k-mesh's noise."]}, "run_times": {"this_property": ["r²SCAN single point with electric field gradients, 2 runs (16 atoms, spin-polarised): 35 s (576 k-points) and 48 s (1,089 k-points) on 16 vCPUs (Intel Xeon).", "r²SCAN single point (16 atoms, 576 k-points, spin-polarised): 35 s on 16 vCPUs (Intel Xeon).", "Together these used 31 vCPU-minutes."]}}